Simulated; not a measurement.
{"formula": "CrMoO4F", "space_group": "P4/nmm", "property": "infrared spectrum", "method": {"name": "r²SCAN+U (U = 1 eV on Cr and 2.7 eV on Mo), from the harmonic vibrations at Γ and the Born charges, with those charges from Berry phases, and with the electronic permittivity in HSE06", "program": "dft", "known_error": "In our tests of r²SCAN on 200 measured infrared and Raman lines of 41 crystals, half of the frequencies were within 1.6% and nine in ten within 7%, soft ones worst, but no intensity was compared with a measurement; none of those tests was on a magnet."}, "notes": ["In our tests HSE06's electronic permittivity was 5% below the measured one in MnO, and 7 to 25% below PBEsol+U's in four oxides.", "By symmetry, the optical modes are 4A1g + 3B1g + B2g + 6Eg, seen in Raman spectra alone; 4A2u + 5Eu, seen in infrared spectra alone; and A1u + A2g + B1u + 2B2u, seen in neither.", "Only a few kinds of bond are examined in naming a mode's motion, so it may also stretch others.", "The magnetic order has less symmetry than the atoms, and the modes are averaged over its domains, so any splitting that it causes is left out.", "The lines are at their harmonic, transverse frequencies, and a negative one is imaginary. Stability away from Γ wasn't calculated. Intensities are areas, averaged over directions and for a mole of the formula as it's written. A relative one has the largest as 100, and is null where symmetry forbids the line. Brackets give the direction of the field that is absorbed. Only the main shares of the kinetic energy are given.", "The remaining notes are on the crystal's structure and ground state.", "In our tests on oxides, the gap in r²SCAN with a U missed measured ones by 0.5 eV on average, and was about as often too wide as too narrow.", "r²SCAN+U can choose the wrong magnetic order, or give one to a crystal that really has none."], "values": {"infrared_active_lines": 9, "strongest_line_cm-1": null, "as_calculated_for_the_unstable_structure": {"strongest_line_cm-1": 821, "its_intensity_km_per_mol": 4407, "total_intensity_km_per_mol": 7012, "highest_polar_longitudinal_frequency_cm-1": 1000, "lines": [{"frequency_cm-1": -68, "symmetry": "A2g", "relative_intensity": null, "raman_active": false, "kinetic_energy": "O 100%"}, {"frequency_cm-1": 101, "symmetry": "B1g", "relative_intensity": null, "raman_active": true, "kinetic_energy": "Mo 66%, O 34%"}, {"frequency_cm-1": 113, "symmetry": "Eg", "relative_intensity": null, "raman_active": true, "kinetic_energy": "Cr 29%, Mo 29%, F 23%"}, {"frequency_cm-1": 170, "symmetry": "A1g", "relative_intensity": null, "raman_active": true, "kinetic_energy": "Cr 77%, F 20%"}, {"frequency_cm-1": 175, "symmetry": "Eg", "relative_intensity": null, "raman_active": true, "kinetic_energy": "O 51%, Mo 35%"}, {"frequency_cm-1": 186, "symmetry": "Eu (⊥ c)", "relative_intensity": 0, "raman_active": false, "kinetic_energy": "F 58%, O 25%"}, {"frequency_cm-1": 206, "symmetry": "A2u (∥ c)", "relative_intensity": 0, "raman_active": false, "kinetic_energy": "Cr 56%, Mo 27%"}, {"frequency_cm-1": 222, "symmetry": "B1u", "relative_intensity": null, "raman_active": false, "kinetic_energy": "O 100%"}, {"frequency_cm-1": 231, "symmetry": "Eg", "relative_intensity": null, "raman_active": true, "kinetic_energy": "F 61%, O 27%"}, {"frequency_cm-1": 267, "symmetry": "Eu (⊥ c)", "relative_intensity": 5, "raman_active": false, "kinetic_energy": "O 47%, F 33%, Cr 19%"}, {"frequency_cm-1": 302, "symmetry": "A1u", "relative_intensity": null, "raman_active": false, "kinetic_energy": "O 100%"}, {"frequency_cm-1": 305, "symmetry": "Eu (⊥ c)", "relative_intensity": 2, "raman_active": false, "kinetic_energy": "O 83%, Mo 16%"}, {"frequency_cm-1": 319, "symmetry": "Eg", "relative_intensity": null, "raman_active": true, "kinetic_energy": "O 93%"}, {"frequency_cm-1": 357, "symmetry": "B1g", "relative_intensity": null, "raman_active": true, "kinetic_energy": "O 81%, Mo 19%"}, {"frequency_cm-1": 384, "symmetry": "B2g", "relative_intensity": null, "raman_active": true, "kinetic_energy": "O 100%"}, {"frequency_cm-1": 390, "symmetry": "A2u (∥ c)", "relative_intensity": 11, "raman_active": false, "kinetic_energy": "O 65%, Mo 18%"}, {"frequency_cm-1": 393, "symmetry": "Eu (⊥ c)", "relative_intensity": 27, "raman_active": false, "kinetic_energy": "Cr 53%, O 39%"}, {"frequency_cm-1": 409, "symmetry": "Eg", "relative_intensity": null, "raman_active": true, "kinetic_energy": "Cr 58%, O 33%"}, {"frequency_cm-1": 412, "symmetry": "A1g", "relative_intensity": null, "raman_active": true, "kinetic_energy": "O 43%, F 38%, Cr 19%"}, {"frequency_cm-1": 416, "symmetry": "B2u", "relative_intensity": null, "raman_active": false, "kinetic_energy": "O 100%"}, {"frequency_cm-1": 436, "symmetry": "A2u (∥ c)", "relative_intensity": 6, "raman_active": false, "kinetic_energy": "F 72%"}, {"frequency_cm-1": 450, "symmetry": "A1g", "relative_intensity": null, "raman_active": true, "kinetic_energy": "O 55%, F 41%"}, {"frequency_cm-1": 821, "symmetry": "Eu (⊥ c)", "relative_intensity": 100, "raman_active": false, "kinetic_energy": "O 79%, Mo 21%", "motion": "stretches Mo–O"}, {"frequency_cm-1": 824, "symmetry": "B1g", "relative_intensity": null, "raman_active": true, "kinetic_energy": "O 84%, Mo 16%", "motion": "stretches Mo–O"}, {"frequency_cm-1": 831, "symmetry": "Eg", "relative_intensity": null, "raman_active": true, "kinetic_energy": "O 78%, Mo 21%", "motion": "stretches Mo–O"}, {"frequency_cm-1": 944, "symmetry": "A2u (∥ c)", "relative_intensity": 8, "raman_active": false, "kinetic_energy": "O 88%", "motion": "stretches Mo–O"}, {"frequency_cm-1": 961, "symmetry": "B2u", "relative_intensity": null, "raman_active": false, "kinetic_energy": "O 100%", "motion": "stretches Mo–O"}, {"frequency_cm-1": 974, "symmetry": "A1g", "relative_intensity": null, "raman_active": true, "kinetic_energy": "O 100%", "motion": "stretches Mo–O"}]}}, "structure": {"origin_choice": 2, "cell": {"a": 6.824, "c": 3.941}, "sites": [["Cr", "2c", 0.25, 0.25, 0.252], ["Mo", "2a", 0.75, 0.25, 0], ["O", "8i", 0.25, 0.5352, 0.2492], ["F", "2c", 0.25, 0.25, 0.7513]], "relaxed_in": "r²SCAN+U (U = 1 eV on Cr and 2.7 eV on Mo)", "starting_structure": "a calculated one from the Open Quantum Materials Database"}, "ground_state": {"method": "r²SCAN+U", "program": "dft", "energy_above_hull_meV_per_atom": 21, "magnetic_order": "antiferromagnetic"}, "notes_on_the_results": {"notes": ["No line or strength counts as a value, since the structure is unstable.", "The Born charges, as means over directions and each element's atoms, are 4.43 for Cr, 4.63 for Mo, −1.92 for O and −1.38 for F. A line's dipole needn't follow from the mean Born charges, since their principal values run from 3.45 to 4.93 for Cr, from −4.26 to −0.63 for O and from −2.61 to −0.77 for F.", "An imaginary frequency means that in r²SCAN+U the crystal would distort along that vibration. Moving the atoms along the vibration at 68i cm⁻¹ would lower the space group to P4/n."]}, "run_times": {"this_property": ["r²SCAN+U finite-difference Γ-point phonons with their ground state (28 atoms, 45 k-points, spin-polarised): 11 min on 16 vCPUs (Intel Xeon).", "r²SCAN+U single point with Berry-phase polarisation, 15 runs (28 atoms, 4×4×4 k-mesh, spin-polarised): 19 to 62 s each on 16 vCPUs (Intel Xeon), summing to 10 min.", "HSE06 single point (28 atoms, 16 k-points, spin-polarised): 74 s on 16 vCPUs (Intel Xeon).", "HSE06 DFPT permittivity and Born charges with their ground state (28 atoms, 16 k-points, further k-points of its own for the field's response, spin-polarised): 9.1 min on 32 vCPUs (Intel Xeon).", "Together these used 11 vCPU-hours."]}}